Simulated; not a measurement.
{"formula": "KBeMnTe3", "space_group": "Cmcm", "property": "relaxed structure and formation energy", "method": {"name": "r²SCAN+rVV10", "program": "dft"}, "notes": ["A learned potential took the relaxation's first steps, and DFT finished it. No distortion of lower symmetry was looked for, except any that an order of spins or orbitals brings, so the crystal may be unstable against one.", "The values with spin–orbit coupling rest on a further run, with no atom moved and the spins started along c. All the others leave it out.", "The hull is built from a list of measured and predicted phases of these elements, in the same method. Most of those were relaxed by a learned potential and then loosely by DFT, which in a few left the potential's cell as it was.", "In our tests the cohesive energies of 22 transition metals missed by 0.4 eV per atom on average, and a compound carries its elements' errors in proportion.", "The states at the Fermi level are averaged over about 0.1 eV.", "A label such as Te1 counts that element's sites, in the structure's order.", "Our list of phases has no other structure of this formula, so none was compared.", "A non-collinear magnetic order, of which none was calculated, may be lower.", "r²SCAN+rVV10 can give a metal moments that are too large, or that the real one lacks, and can choose the wrong order."], "values": {"formation_energy_eV_per_atom": -0.656, "energy_above_hull_meV_per_atom": 61, "cohesive_energy_eV_per_atom": 3.29, "band_gap_eV": 0.0, "states_at_fermi_level_per_eV_per_atom": 0.44, "unenhanced_sommerfeld_coefficient_mJ_per_K2_per_mol_of_atoms": 1.04, "density_g_per_cm3": 4.81, "volume_Å3_per_atom": 27.94, "magnetic_order": "ferromagnetic", "kind_of_order_is_decided_in_this_method": true, "net_moment_μB_per_formula_unit": 4.01, "formation_energy_with_spin_orbit_eV_per_atom": -0.651, "band_gap_with_spin_orbit_eV": 0.0, "states_at_fermi_level_with_spin_orbit_per_eV_per_atom": 0.44, "dimensions_of_bonding": 3, "is_polar": false, "nearest_neighbours_Å": {"Be–Te": 2.44, "Mn–Te": 2.81, "K–Te": 3.51}, "neighbours": {"K": "8 Te (2 at 3.51, 4 at 3.58 and 2 at 3.82 Å)", "Be": "4 Te (2 at 2.44 and 2 at 2.49 Å) [BeTe₄ tetrahedron, angles 106 to 118°]", "Mn": "6 Te (4 at 2.81 and 2 at 2.85 Å) [MnTe₆ octahedron]", "Te1": "2 Be at 2.49 Å (106° apart), 2 Mn at 2.85 Å and 2 K at 3.51 Å", "Te2": "1 Be at 2.44 Å, 2 Mn at 2.81 Å and 3 K (2 at 3.58 and 1 at 3.82 Å)"}, "shortest_distances_of_other_pairs_Å": {"Be–Mn": 3.43, "K–Be": 3.91, "K–K": 3.99, "Be–Be": 3.99, "Mn–Mn": 3.99}, "lowest_mixture_of_other_formulas": [{"formula": "K2Mn3Te4", "space_group": "Ibam", "share_of_atoms": 0.5, "formation_energy_eV_per_atom": -0.887, "structure_is_by_analogy": true}, {"formula": "BeTe", "space_group": "F-43m", "share_of_atoms": 0.333, "formation_energy_eV_per_atom": -0.461, "structure_is_from": "the Materials Project"}, {"formula": "K2Te5", "space_group": "C2/m", "share_of_atoms": 0.097, "formation_energy_eV_per_atom": -0.619, "structure_is_by_analogy": true}, {"formula": "K2Te3", "space_group": "Pnma", "share_of_atoms": 0.069, "formation_energy_eV_per_atom": -0.858, "structure_is_from": "the Materials Project"}], "energy_above_that_mixture_meV_per_atom": 61}, "structure": {"cell": {"a": 3.989, "b": 15.482, "c": 10.857}, "sites": [["K", "4c", 0, 0.2574, 0.25], ["Be", "4c", 0, 0.5403, 0.25], ["Mn", "4a", 0, 0, 0], ["Te", "4c", 0, 0.944, 0.25], ["Te", "8f", 0, 0.3789, 0.5565]], "relaxed_in": "r²SCAN+rVV10", "before_relaxation": {"source": "a calculated one from the Open Quantum Materials Database", "space_group": "Cmcm", "cell": {"a": 4.006, "b": 15.739, "c": 10.884}, "sites": [["K", "4c", 0, 0.2545, 0.25], ["Be", "4c", 0, 0.5362, 0.25], ["Mn", "4a", 0, 0, 0], ["Te", "4c", 0, 0.9425, 0.25], ["Te", "8f", 0, 0.3835, 0.5566]]}}, "notes_on_the_results": {"notes": ["Through its 4 Te, Be shares edges with 4 Mn, and corners with 2 Be (Be–Te–Be 106°). Through its 6 Te, Mn shares edges with 4 Be and 2 Mn, and corners with 2 Mn (Mn–Te–Mn 145°). That count leaves out K.", "The formation energy is relative to bcc K, hcp Be, antiferromagnetic δ-Mn (lower in r²SCAN+rVV10 than its usual form) and trigonal Te."], "on_the_method": {"known_error": "On compounds with a large volume per atom in our tests, it missed measured formation enthalpies by 0.06 eV per atom and volumes by 1.7% on average. Its competing phases and elements may have used any of our builds. Put on one zero, their energies agreed within 0.13 meV per atom in nine of ten, but about one magnetic run in fifty ended in another state."}}, "run_times": {"relaxation_and_ground_state": ["The learned potential PET-OMat, first guess at the structure, which DFT may not use (12 atoms): 15 s on 4 vCPUs (Intel Xeon).", "r²SCAN+rVV10 single point (12 atoms, 48 k-points, spin-polarised): 41 s on 4 vCPUs (Intel Xeon).", "r²SCAN+rVV10 single point, 16 runs (spin-polarised): from 9 s (12 atoms, 108 k-points, light settings) to 63 s (24 atoms, 90 k-points, light settings) on 16 vCPUs, summing to 5.8 min.", "r²SCAN+rVV10 relaxation, 3 runs (spin-polarised): from 23 s (12 atoms, 120 k-points, 6 steps) to 96 s (24 atoms, 160 k-points, 5 steps) on 16 vCPUs (Intel Xeon), summing to 2.7 min.", "r²SCAN+rVV10 single point with band energies, 2 runs (12 atoms, 320 k-points, spin-polarised): 33 s (bands at 8 k-points) and 43 s (bands at 150 k-points) on 16 vCPUs (Intel Xeon).", "r²SCAN+rVV10 single point with density of states (12 atoms, 81 k-points, 648-point k-mesh for the density of states, spin-polarised): 32 s on 16 vCPUs (Intel Xeon).", "r²SCAN+rVV10+SOC single point with density of states (12 atoms, 81 k-points, 648-point k-mesh for the density of states): 39 s on 16 vCPUs (AMD EPYC).", "Together these used 3.0 vCPU-hours."]}}